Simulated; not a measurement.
{"formula": "LaGaO3", "space_group": "R-3c", "property": "self-trapping of a carrier as a small polaron", "of": {"carrier": "electron"}, "method": {"name": "r²SCAN supercell at one k-point, searched from several distortions in PBEsol, with the carrier's self-interaction avoided by taking its energy from an orbital of the distorted, neutral cell and its forces from a run with a twentieth of it, and corrected for the cell's size", "program": "VASP 6.6.1, with our DFT code for the permittivities, and pydefect 0.10.1 for the correction", "known_error": "In 34 cases in oxides and halides, of which only three were free holes, it agreed with measurement on whether a carrier traps itself."}, "notes": ["The remaining notes are on the crystal's structure and ground state.", "The gap in r²SCAN is typically 20 to 30% too narrow, by our tests."], "caution": "Some of these results are doubtful; see the notes after them.", "structure": {"cell": {"a": 5.531, "c": 13.351}, "sites": [["La", "6a", 0, 0, 0.25], ["Ga", "6b", 0, 0, 0], ["O", "18e", 0.4389, 0, 0.25]], "relaxed_in": "r²SCAN", "starting_structure": "a calculated one from the Materials Project"}, "values": {"trapping_energy_eV": null}, "ground_state": {"method": "r²SCAN", "program": "our DFT code", "energy_above_hull_meV_per_atom": 0, "magnetic_order": "none"}, "notes_on_the_results": {"notes": ["The supercell has 60 atoms, and its images lie 9.5 Å apart. In that cell, at one mean-value k-point, away from Γ, VASP relaxed three starting distortions with PBEsol, in which none gave a state that counts as trapped, and then the likeliest that hadn't stayed localised with r²SCAN. In r²SCAN, at that k-point, the undistorted cell's lowest empty orbital is 75% on La, 13% on Ga and 12% on O, counting only what lies within spheres about the atoms, which would miss much of it if it is s-like. The electron's level is the energy of the lowest empty orbital of the distorted, neutral cell.", "Self-trapping energy: not settled, since not every starting structure's relaxation finished, and one that didn't might have led to the lowest state.", "In the lowest localised structure that was reached in r²SCAN, by a relaxation that didn't finish, the electron costs 0.06 eV more than a free one at the conduction-band bottom, and its level lies 0.73 eV below that edge. That energy includes anything that the crystal would gain by the same distortion without the electron. These numbers, and the structure below, are only for information and may be wrong.", "The carrier is shared by two La, which close from 3.89 to 3.67 Å and hold 46% and 43% of its orbital.", "These energies already include pydefect's correction for the cell's small size, mostly for the ions' polarisation beyond it. It lowers the electron's energy by 0.41 eV and deepens its level by 0.80 eV, but those parts depend on the supercell. The correction uses a high-frequency permittivity of 4.5 to 4.7 by axis, and a static permittivity of 25 to 42 by axis.", "Another form of this crystal is 1 meV per atom lower, so this one may be unstable to a distortion that this supercell can't hold."]}, "run_times": {"this_property": ["Our DFT code, r²SCAN single point (10 atoms, 80 k-points): 5 s on 4 vCPUs (AMD EPYC).", "Our DFT code, r²SCAN DFPT Γ-point phonons, permittivity and Born charges with their ground state (10 atoms, 80 k-points, further k-points of its own for the field's response): 20 s on 16 vCPUs (AMD EPYC).", "pydefect, finite-size charge corrections, 5 runs: 2 to 4 s each on 4 vCPUs, summing to 14 s."]}}